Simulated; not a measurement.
{"formula": "Pd2MnSn", "space_group": "Fm-3m", "property": "relaxed structure and ground state", "method": {"name": "r²SCAN+rVV10", "program": "dft", "spin_orbit_shift_from": {"band gap": "r²SCAN+rVV10+SOC", "formation energy": "r²SCAN+rVV10+SOC"}, "in_general": "The crystal is relaxed with density functional theory in a plane-wave PAW code, using r²SCAN+rVV10, with spin. That is r²SCAN, a meta-GGA functional, with the nonlocal rVV10 term for dispersion forces. DFT starts from a learned potential's guess (PET-MAD or PET-OMat) where that lies near the starting structure, and from the starting structure too where the guess goes far. A few collinear magnetic orders are tried wherever a moment survives, and the relaxation keeps the starting symmetry unless such an order lowers it. All this is at 0 K, for perfectly ordered crystals, without zero-point energy, spin–orbit coupling or a Hubbard U.", "caveats": ["In our tests, without rVV10, r²SCAN made most magnetic metals' net moments too large, a few by over half. A weak moment can be several times too large, and even a large one may not be real."]}, "notes": ["In our tests, without rVV10, r²SCAN made most magnetic metals' net moments too large, a few by over half. A weak moment can be several times too large, and even a large one may not be real."], "values": {"volume_Å3_per_atom": 16.09, "density_g_per_cm3": 9.97, "formation_energy_eV_per_atom": -0.55, "cohesive_energy_eV_per_atom": 4.5, "band_gap_eV": 0.0, "formation_energy_with_spin_orbit_eV_per_atom": -0.544, "band_gap_with_spin_orbit_eV": 0.0, "magnetic_order": "ferromagnetic", "net_spin_moment_μB_per_formula_unit": 4.37, "largest_atomic_spin_moment_μB": 4.18}, "structure": {"cell": {"a": 6.362}, "sites": [["Pd", "8c", 0.25, 0.25, 0.25], ["Mn", "4a", 0, 0, 0], ["Sn", "4b", 0.5, 0.5, 0.5]], "relaxed_in": "r²SCAN+rVV10", "starting_structure": "a measured one from the Crystallography Open Database", "before_relaxation": {"space_group": "Fm-3m", "cell": {"a": 6.383}, "sites": [["Pd", "8c", 0.25, 0.25, 0.25], ["Mn", "4a", 0, 0, 0], ["Sn", "4b", 0.5, 0.5, 0.5]]}}, "measured": ["Measured at an unlisted temperature: a = 6.383 Å (Physica Status Solidi, Sectio A: Applied Research 3, 959, 1970; COD 1538726). The relaxed volume is 1.0% smaller."], "notes_on_the_results": {"notes": ["Relaxed Pd₂MnSn: space group Fm-3m, 4 atoms in the primitive cell, 16.09 Å³ per atom, 9.97 g/cm³", "Neighbours: Pd has 4 Sn at 2.75 Å, 4 Mn at 2.75 Å and 6 Pd at 3.18 Å. Mn has 8 Pd at 2.75 Å and 6 Sn at 3.18 Å. Sn has 8 Pd at 2.75 Å and 6 Mn at 3.18 Å.", "Formation energy: −0.550 eV per atom, from fcc Pd (space group Fm-3m, ferromagnetic in r²SCAN+rVV10, unlike the real metal; the moments lower it by about 10 meV per atom), antiferromagnetic δ-Mn (space group Im-3m, lower in r²SCAN+rVV10 than its usual form) and grey Sn (space group Fd-3m).", "Magnetism: ferromagnetic, with a net moment of 4.37 μB per formula unit (μ₀M = 0.791 T). The moments within atomic spheres, whose radii are about 0.4 of each atom's shortest bond and so grow with it, are Pd 0.08, Mn 4.18, Sn −0.04 μB.", "This is the lowest state found from five collinear starts. On the structure relaxed from parallel spins, rougher runs with fewer k-points give the states these energies in meV per Mn, by the share of Mn–Mn pairs that are opposed: parallel, 0; 1/4 at 4.50 Å and half at 6.36 Å, +23; 2/3 at 4.50 Å and 1/3 at 6.36 Å, +28; half at 4.50 Å and all at 6.36 Å, +36. With each relaxed and with the full k-points, the best other state of short period lies 41 meV per Mn higher. An order that turns over less often, as with two layers up and two down, or unevenly, as with one spin in four, lies closer to parallel spins, at +23 meV per Mn in the rougher runs, but isn't counted as the best other state. The list leaves out further states, from +51 up.", "Band gap (r²SCAN+rVV10): none, so it is a metal. The density of states at the Fermi level, averaged over about 0.1 eV, is 0.37 per eV per atom. Its spin polarisation is 10%, in favour of the minority spin.", "In r²SCAN+rVV10 it is a metal with spin–orbit coupling and without it. The coupling hardly changes the density of states at the Fermi level.", "Spin moments in μB with the coupling (and without it, on the same k-mesh), started from the ground state's own along c: Mn 4.18 (4.18), net 4.34 (4.35) per formula unit. Orbital moments aren't counted.", "In r²SCAN+rVV10 the coupling raises the formation energy by 0.006 eV per atom, to −0.544."]}, "run_times": {"this_calculation": ["r²SCAN+rVV10 single point, 4 runs (spin-polarised): from 4 s (4 atoms, 5×5×5 k-mesh) to 16 s (8 atoms, 256 k-points, light settings) on 4 vCPUs (AMD EPYC), summing to 42 s.", "r²SCAN+rVV10 single point, 3 runs (spin-polarised): from 7 s (16 atoms, 128 k-points, light settings) to 7 s (8 atoms, 864 k-points) on 16 vCPUs (AMD EPYC), summing to 21 s.", "r²SCAN+rVV10 relaxation (4 atoms, 8×8×8 k-mesh, spin-polarised, 5 steps): 7 s on 4 vCPUs (AMD EPYC).", "r²SCAN+rVV10 relaxation, 2 runs (spin-polarised): 8 s (4 atoms, 15×15×15 k-mesh, 4 steps) and 29 s (8 atoms, 338 k-points, 5 steps) on 16 vCPUs.", "r²SCAN+rVV10 single point with band energies (4 atoms, 15×15×15 k-mesh, bands at 132 k-points, spin-polarised): 5 s on 16 vCPUs (AMD EPYC).", "r²SCAN+rVV10 single point with density of states (4 atoms, 13×13×13 k-mesh, spin-polarised): 8 s on 4 vCPUs (AMD EPYC).", "r²SCAN+rVV10+SOC single point with density of states (4 atoms, 13×13×13 k-mesh): 44 s on 16 vCPUs (AMD EPYC).", "Together these used 32 vCPU-minutes."]}}